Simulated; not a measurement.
{"formula": "Li2CdSn", "space_group": "Fm-3m", "property": "phonon-limited electrical resistivity", "method": {"name": "Harmonic phonons and their coupling to the electrons by linear response in r²SCAN, without spin–orbit coupling, and then the Boltzmann equation, whose result our own script scales to the converged plasma energy", "program": "dft", "known_error": "In our tests it gave 0.35 to 1.6 times the measured resistivities of 37 compounds, and typically 0.85 times."}, "notes": ["The mesh of phonons stands for a supercell 14 Å wide. The electrons' smearing of 0.4 eV, with which the phonons were calculated, can hide a weak charge-density wave. For the sums over the Fermi surface, the phonons and their coupling were interpolated onto a much denser mesh.", "The wire is a square one along an edge of the cubic cell, whose walls scatter every electron diffusely. Wires in other directions may differ: in our two tests on cubic metals, they gave up to 7% more in NiAl, and about twice as much in ReO₃.", "In our tests on 20 superconductors, λ in r²SCAN was typically 1.5 times the value inferred from experiment.", "The remaining notes are on the crystal's structure and ground state.", "A real form can lie above another if it is made at high pressure or temperature. DFT can also misrank two forms, as r²SCAN puts rutile above anatase, and hcp Co above bcc."], "caution": "Some of these results are doubtful; see the notes after them.", "values": {"resistivity_300K_microohm_cm": 26, "resistivity_rise_300K_percent_per_K": 0.35, "resistivity_77K_microohm_cm": 5.8, "resistivity_of_8nm_wire_along_best_of_three_axes_300K_microohm_cm": 37, "current_weighted_mean_free_path_300K_nm": 5.1, "drude_lifetime_300K_fs": 4.4, "electronic_thermal_conductivity_by_wiedemann_franz_300K_W_per_m_K": 28, "plasma_energy_eV": 6.5, "root_mean_square_fermi_speed_1e6_m_per_s": 1.04, "states_of_both_spins_at_fermi_level_per_eV_per_atom": 0.28, "electron_phonon_coupling_lambda": 0.9, "transport_electron_phonon_coupling": 1.0, "phonon_energy_below_which_half_of_the_transport_coupling_lies_meV": 5.3, "phonon_energy_below_which_half_of_the_resistivity_at_77K_lies_meV": 4.8}, "structure": {"cell": {"a": 6.677}, "sites": [["Li", "8c", 0.25, 0.25, 0.25], ["Cd", "4a", 0, 0, 0], ["Sn", "4b", 0.5, 0.5, 0.5]], "relaxed_in": "r²SCAN", "starting_structure": "a calculated one from the Materials Project"}, "ground_state": {"method": "r²SCAN", "program": "dft", "energy_above_hull_meV_per_atom": 39, "magnetic_order": "none"}, "notes_on_the_results": {"notes": ["In μΩ cm, the resistivity is 1207 times the transport coupling, λ_tr, over the square of the plasma energy in eV, times 0.98 for how fully 300 K excites the phonons, and times 0.94 for the rest: the current favours the states that scatter least, and the bands change within kT of the Fermi level. The rise with temperature and the value at 77 K are by Ziman's formula, which at 77 K lay 10 to 80% above the full Boltzmann equation in our tests.", "The mean free path isn't scaled to the converged plasma energy, and its convergence with the mesh for the Fermi surface wasn't checked. With an eighth of the points on the mesh for the Fermi surface, the resistivity comes out within 1%, and the wire's differs by under 1%. The full mesh's density of states is within 3% of the converged one. The phonons' own mesh wasn't refined. The phonons were calculated directly at none of the wavevectors that would double the primitive cell, so an instability there could be missed.", "The remaining notes are on the crystal's structure and ground state.", "The crystal lies 39 meV per atom above another structure of this formula, one built by analogy with a form of Li₂ZnSn, in space group F-43m."]}, "run_times": {"this_property": ["r²SCAN single point (4 atoms, 5×5×5 k-mesh): 4 s on 4 vCPUs (Intel Xeon).", "r²SCAN relaxation, 2 runs (4 atoms, 4 steps): 8 s (8×8×8 k-mesh) and 15 s (14×14×14 k-mesh) on 4 vCPUs (Intel Xeon).", "r²SCAN DFPT electron–phonon coupling with its ground state, Boltzmann resistivity and Eliashberg equations (4 atoms, 9×9×9 k-mesh, 3×3×3 q-mesh, 26×26×26 fine k- and q-mesh): 9.8 min on 16 vCPUs (Intel Xeon).", "Together these used 2.6 vCPU-hours."]}}